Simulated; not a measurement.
{"property": "XPS core-level shifts at a defect", "host": "monoclinic ZrO₂", "formula": "ZrO2", "space_group": "P2_1/c", "defect": "Os on a site of Zr", "symbol": "Os_Zr(-2)", "charge": -2, "series": ["Core-level shifts of the host's atoms around a guest on a site of Zr in monoclinic ZrO₂"], "method": "Every value is calculated by DFT, and not measured, in the plane-wave PAW program VASP 6.6.1. The cell has 144 sites, on a lattice from r²SCAN in our DFT code, with one mean-value k-point, a cutoff of 410 eV and the PAW files O, Os_pv and Zr_sv. The start is the lowest state of this charge in an earlier search of many sites, shapes and spins, in r²SCAN and HSE06. Its relaxation is in the meta-GGA r²SCAN, as a closed shell. That state's bonds, charges and core levels are used to choose at most three atoms, within 5.5 Å of the defect. On that structure, r²SCAN, the screened hybrid HSE06 and the GGA PBEsol give each one's binding energy as the difference of two total energies (ΔSCF), without and with a whole core hole. Its electron leaves the cell, the valence electrons relax, and the atoms and the other core electrons are held. The hole has no spin, and there is no spin–orbit coupling. Such an energy holds a constant of the PAW file, so only its shift is given, from a reference in the same supercell. Our own code aligns each cell with the perfect one by its far atoms' core levels, and takes out the potential of a charged defect's images, as Kumagai and Oba's point charges (Phys. Rev. B 89, 195205) in the crystal's calculated static permittivity. Bader charges are from critic2, with the smooth valence density summed in the whole density's basins, so they can differ from all-electron ones. The warm-ups start from neutral atoms' density, which in a charged cell draws a harmless warning from VASP's mixer (BRMIX).", "definitions": "A positive shift is to a higher binding energy. It's that between two peaks of one sample, with one Fermi level, in the limit of few defects. A defect that moves the Fermi level also moves all the peaks together, which isn't counted. A charged defect's own potential is counted, with no screening by free carriers or by a nearby defect of the other sign. The initial-state part is from the Kohn–Sham core level in the ground state, and the screening part is the rest, which is negative where the electrons screen the hole better than at the reference. The final state is the one that an SCF with a closed shell reached, and there are no satellites, widths or intensities. Few atoms lie beside a dilute defect, so a shift doesn't show that its peak could be seen. A small v is a vacancy.", "lab_check": "This method missed its lab check, whose mark was a mean miss of 25%. On 36 shifts of a host's atom with one or two known bonds changed, r²SCAN's mean miss was 0.63 eV, or 56% of the measured shifts' mean size (59% in HSE06 and 52% in PBEsol). Of the 34 that were measured at 0.3 eV or more, it gave 33 the right sign and 1 almost no shift, but it gave the smaller shift of Si–H in silicon the wrong sign. All are lines of O, C, Si, Ge or As, so no metal's line was checked, and none was measured at a lone defect in a bulk crystal. They are of the same bond at a surface, at an interface or in a film, where its strain, screening and charge differ. Our shift was too large in 13 of the 14 where our defect was charged (mostly O–H), and too small in 15 of the 22 where it was neutral. On 6 shifts between two forms of a guest, mostly in heavily doped or implanted samples, r²SCAN's mean miss was 2.55 eV (89%), with every sign right. Most of that miss is from two shifts in SiO₂ between forms of opposite charge, which it made about 2.5 times too large.", "known_error": "In our tests in r²SCAN, a cell about twice as large moved 35 shifts at 16 charged defects by a mean 0.02 eV (1.5% of their mean size) and at most 0.08, and 12 shifts at 6 neutral ones by a mean 0.04 eV (6%) and at most 0.15, at a deep defect in silicon. A cutoff of 600 eV with harder PAW files for the light elements moved 20 shifts by a mean 0.01 eV (0.7%). Like atoms' core levels in the perfect cells differ by up to 0.04 eV, and mostly by under 0.01, so a shift of under 0.1 eV means little. Searching 47 defects again, with three times the random moves, found a state that was over 0.1 eV lower at 5 of their 154 stable charges (3%), all in oxides.", "notes": ["Os's own line isn't given, as this defect is the reference for Os's other forms in this crystal."], "lines": [{"line": "O 1s", "atom": "O7", "which": "the O whose bonds the defect changes most, or one of several such, which is on or near a site of its own, 2.3 Å from the nearest part of the defect", "neighbours_in_r²SCAN": "3 Zr at 2.13 to 2.29 Å and 1 Os at 2.32 Å", "Bader_charge_in_r²SCAN_e": -1.3, "against": "the line of O on the same kind of site in the perfect crystal", "shift_eV": {"r²SCAN": -0.75, "HSE06": -0.84, "PBEsol": -0.65}, "shift_from_the_mean_line_of_all_its_sites_eV": {"r²SCAN": -0.53, "HSE06": -0.59, "PBEsol": -0.43}, "agreement_between_methods": "The three methods agree on the sign. They span 0.19 eV, or 25% of their mean size.", "parts_in_r²SCAN_eV": {"initial_state": -0.51, "screening": -0.24}, "alignment_and_images_included_in_r²SCAN_eV": -0.37, "reference_sites_in_r²SCAN": [{"is_this_atom's": true, "share": 0.5, "neighbours": "4 Zr at 2.15 to 2.27 Å", "Bader_charge_e": -1.36, "shift_from_the_mean_eV": 0.22}, {"share": 0.5, "neighbours": "3 Zr at 2.05 to 2.16 Å", "Bader_charge_e": -1.3, "shift_from_the_mean_eV": -0.22}]}, {"line": "Zr 3d", "atom": "Zr8", "which": "the Zr whose bonds the defect changes most, or one of several such, which is on or near a site of its own, 2.8 Å from the nearest part of the defect", "neighbours_in_r²SCAN": "7 O at 2.03 to 2.45 Å and 1 Os at 2.79 Å", "Bader_charge_in_r²SCAN_e": 2.54, "against": "the line of Zr in the perfect crystal", "shift_eV": {"r²SCAN": -1.1, "HSE06": -1.09, "PBEsol": -1.07}, "agreement_between_methods": "The three methods agree on the sign. They span 0.03 eV, or 3% of their mean size.", "parts_in_r²SCAN_eV": {"initial_state": -0.61, "screening": -0.49}, "alignment_and_images_included_in_r²SCAN_eV": -0.37, "reference_sites_in_r²SCAN": [{"neighbours": "7 O at 2.05 to 2.27 Å", "Bader_charge_e": 2.66}]}, {"line": "O 1s", "atom": "O9", "which": "of the O at and around the defect, the one with the largest initial-state shift, which is on or near a site of its own, 2.9 Å from the nearest part of the defect", "neighbours_in_r²SCAN": "3 Zr at 2.07 to 2.13 Å", "Bader_charge_in_r²SCAN_e": -1.3, "against": "the line of O on the same kind of site in the perfect crystal", "shift_eV": {"r²SCAN": -0.97, "HSE06": -1.05, "PBEsol": -0.92}, "shift_from_the_mean_line_of_all_its_sites_eV": {"r²SCAN": -0.74, "HSE06": -0.81, "PBEsol": -0.7}, "agreement_between_methods": "The three methods agree on the sign. They span 0.13 eV, or 13% of their mean size.", "parts_in_r²SCAN_eV": {"initial_state": -0.9, "screening": -0.07}, "alignment_and_images_included_in_r²SCAN_eV": -0.36, "reference_sites_in_r²SCAN": [{"is_this_atom's": true, "share": 0.5, "neighbours": "4 Zr at 2.15 to 2.27 Å", "Bader_charge_e": -1.36, "shift_from_the_mean_eV": 0.22}, {"share": 0.5, "neighbours": "3 Zr at 2.05 to 2.16 Å", "Bader_charge_e": -1.3, "shift_from_the_mean_eV": -0.22}]}], "structure_in_r²SCAN": {"shape": "One Os lies 0.39 Å from a 7-fold site of Zr, with 6 O at 2.02 to 2.32 Å and 1 Zr at 2.79 Å.", "largest_force_eV_per_Å": 0.03, "triplet_above_the_closed_shell_at_this_structure_and_k_point_eV": 1.41, "nearest_and_most_shifted_atoms": {"columns": "atom, x, y and z (Å from the defect's middle), Bader charge (e), and initial-state shift (eV; O 1s and Zr 3d) from its own site in the perfect crystal, or for one of the defect's own atoms from its reference", "rows": ["Os1 0.000 0.000 0.000 +1.29 –", "O2 -1.686 1.087 0.211 -1.21 +0.08", "O3 -0.695 -1.007 -1.652 -1.20 +0.11", "O4 -1.018 -1.562 1.035 -1.23 -0.36", "O5 1.206 1.533 -0.904 -1.29 -0.09", "O6 1.750 -1.222 -0.645 -1.32 -0.36", "O7 0.782 1.317 1.746 -1.30 -0.51", "Zr8 -2.202 0.347 -1.682 +2.54 -0.61", "O9 1.447 -1.323 2.183 -1.30 -0.90", "Zr10 2.747 0.320 -1.837 +2.65 -0.31", "Zr11 0.617 -2.352 -2.286 +2.63 -0.49", "O12 -1.128 1.842 -2.575 -1.31 -0.29", "Zr13 2.313 2.450 0.783 +2.65 -0.36", "Zr14 2.329 -2.667 0.782 +2.66 -0.39", "Zr15 -0.278 -2.202 2.940 +2.64 -0.48", "O16 -3.446 -1.205 -0.604 -1.36 -0.30", "Zr17 -2.841 2.556 0.821 +2.60 -0.64", "O18 -3.990 1.478 -0.830 -1.37 -0.48", "O19 -3.012 -1.159 -3.240 -1.36 -0.46"]}, "primitive_cell_Å": ["5.1534 0.0000 -0.0098", "0.0000 5.2249 0.0000", "-0.8617 0.0000 5.2606"], "supercell_matrix": [[-1, -2, -1], [1, -2, 1], [-2, 1, 1]], "nearest_image_Å": 12.5}, "run_times": ["r²SCAN relaxation in VASP, with core levels and a triplet's single point (144 atoms): 695 s on 16 vCPUs (Intel Xeon).", "r²SCAN relaxation of the perfect cell in VASP, with core levels and Bader charges (144 atoms): 405 s on 16 vCPUs (AMD EPYC).", "r²SCAN single point in VASP, and its Bader charges in critic2, 2 runs (144 atoms): 186 to 312 s each on 16 vCPUs (AMD EPYC).", "r²SCAN single points without a core hole and with each, in VASP, from a semilocal warm-up, 3 runs (144 atoms): 577 to 983 s each on 16 vCPUs (AMD EPYC).", "HSE06 single point without a core hole, in VASP, from a semilocal warm-up, 2 runs (144 atoms): 1,351 to 1,693 s each on 16 vCPUs (AMD EPYC, Intel Xeon).", "HSE06 single point with a core hole, in VASP, from a semilocal warm-up, 6 runs (144 atoms): 1,145 to 1,781 s each on 16 vCPUs (AMD EPYC, Intel Xeon).", "PBEsol single points without a core hole and with each, in VASP, from a semilocal warm-up, 3 runs (144 atoms): 239 to 563 s each on 16 vCPUs (AMD EPYC, Intel Xeon).", "PBEsol single point without a core hole, in VASP, from a semilocal warm-up (144 atoms): 140 s on 16 vCPUs (AMD EPYC)."]}